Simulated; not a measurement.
{"formula": "Cs3Hg2MnCl9", "space_group": "R-3m", "property": "magnetic ordering temperature, exchange couplings and magnons", "method": {"name": "r²SCAN+U+rVV10 (U = 1.7 eV on Mn) fit to collinear orders' energies, with a classical Monte Carlo", "program": "The DFT code and UppASD 6.0.2", "known_error": "On oxides and fluorides with a U it was mostly too low, and came within a quarter of the measured ordering temperature for 7 of 9 in our first test but only 1 of 11 in a second, where it gave 0.1 to 2 times the measured one, and it was far too high for a ferromagnetic iodide."}, "notes": ["These values belong to the calculated collinear order, which may well not be the real one, and another order would have others.", "The couplings are from the energies of collinear orders, with the relaxed crystal held. 6 runs were made, in cells of up to 30 atoms. The k-meshes have 12 to 16 points.", "The model leaves out anisotropy, which can hold a collinear order against a small gain.", "The Curie–Weiss temperature is much rougher than an ordering temperature, and can have the wrong sign where couplings compete.", "A coupling's neighbours are the number of such pairs that an atom of its first site has, on average.", "With the same couplings, quantum spins S would have mean-field and Curie–Weiss temperatures (S + 1)/S times as large as these classical ones.", "With a U the couplings and magnons may still be too strong. Classical spins order too low, which can hide that in the temperature.", "The values leave out spin–orbit coupling.", "The remaining notes are on the crystal's structure and ground state.", "In our tests on five chlorides and bromides, the gap in r²SCAN with a U was up to 1.5 eV too narrow.", "r²SCAN+U+rVV10 can choose the wrong magnetic order, or give one to a crystal that really has none."], "caution": "Some of these results are doubtful; see the notes after them.", "structure": {"cell": {"a": 7.347, "c": 28.275}, "sites": [["Cs", "3a", 0, 0, 0], ["Cs", "6c", 0, 0, 0.2212], ["Hg", "6c", 0, 0, 0.3873], ["Mn", "3b", 0, 0, 0.5], ["Cl", "9e", 0.5, 0, 0], ["Cl", "18h", 0.1631, 0.8369, 0.5529]], "relaxed_in": "r²SCAN+U+rVV10 (U = 1.7 eV on Mn)", "starting_structure": "a calculated one, made by putting other elements into a structure from the Materials Project or the Crystallography Open Database and relaxing it with the learned potential PET-OMat"}, "values": {"neel_temperature_K": null, "mean_field_temperature_K": null, "curie_weiss_temperature_K": -2.6, "model_keeps_the_order": false, "magnon_bandwidth_meV": null, "mean_spins_with_what_they_induce_μB": {"Mn": 5.0}, "chief_couplings": [{"pair": "Mn–Mn", "distance_Å": 7.35, "neighbours": 6, "spins": "67% opposed", "J_meV": -0.11}]}, "ground_state": {"method": "r²SCAN+U+rVV10", "program": "dft", "energy_above_hull_meV_per_atom": 13, "magnetic_order": "antiferromagnetic", "kind_of_order_is_decided_in_this_method": false}, "notes_on_the_results": {"notes": ["They are fitted to E = −Σ J e·e over pairs of unit vectors, so a positive J favours parallel spins. There are 2 couplings, out to 10.3 Å, which take in those of longer bonds. Of the couplings, 1 is too small to tell from none, and taken as none. The fit misses the energies by 0.02 meV per spin, where those energies span 0.47 meV per spin.", "All of one atom's couplings add up to: Mn +0.23 meV. In such a sum each counts as positive where it favours this order. In the model, parallel spins lie 0.45 meV per spin above this order, with the structure held.", "Cooled in UppASD, the model ends in a spiral or canted state, 0.06 meV per spin below this order. That gain is 33.3% of the cooled state's energy. In that state the Mn–Mn pairs at 7.35 Å that are parallel in this order have a mean cosine of −0.50, and the Mn–Mn pairs at 7.35 Å that are opposed in this order have a mean cosine of −0.50.", "In a classical Monte Carlo (UppASD) the cooled state orders at 0.40 K, against 1.3 K in mean field. Since that state isn't the collinear order that was calculated, neither of its temperatures is given as a value. In one direction its order has next to no stiffness, since its layers or chains are hardly coupled or since couplings cancel, and a lone layer or chain of such spins never quite orders. So the Monte Carlo's figure is only an estimate: the temperature at which the order spreads across the finite sample that was simulated, or across one of its layers. Whether and where the real crystal orders would depend on its anisotropy and on quantum fluctuations, which are left out.", "The remaining notes are on the crystal's structure and ground state.", "The magnetic order is undecided, since the lowest states are too close to rank with confidence. The spins lie 7.3 Å or more apart and hardly couple, so they would be paramagnetic at all but the lowest temperatures."]}, "run_times": {"this_property": ["r²SCAN+U+rVV10 single point, 6 runs (30 atoms, spin-polarised): from 17 s (16 k-points) to 36 s (12 k-points) on 16 vCPUs (Intel Xeon), summing to 2.4 min.", "UppASD, classical Heisenberg Monte Carlo temperature scan with the model's ground state (2 spins and 6 couplings per cell, supercells of some thousands of spins): 49 s on 16 vCPUs (AMD EPYC).", "Together these used 51 vCPU-minutes."]}}